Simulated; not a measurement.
{"formula": "NaTlPuF6", "space_group": "P-31c", "property": "Bader charges", "method": {"name": "r²SCAN+U (U = 1 eV on Pu), with Bader's analysis of the density", "program": "our DFT code", "known_error": "In our tests on over 100 crystals, our DFT code's and VASP's mean charges of an element differed by 0.01 e in the median, and by about 0.3 e at most, in perchlorates, where our DFT code's match a calculation with all the electrons."}, "notes": ["A Bader charge is not an oxidation state: in a salt it's usually smaller, and in an alloy it also counts how the atoms share the space.", "Our own script averages the atoms' charges, and gives any maximum of the density on a bond between two like atoms of a non-metal or metalloid to those atoms.", "The values leave out spin–orbit coupling.", "The remaining notes are on the crystal's structure and ground state.", "An order of f orbitals can distort a crystal far more here than it really does.", "With spin–orbit coupling a gap in r²SCAN+U is usually too narrow, so it needn't be nearer the real one than the gap without.", "r²SCAN+U can choose the wrong magnetic order, or give one to a crystal that really has none."], "caution": "The crystal's structure or ground state is in some doubt; see the notes after the results.", "structure": {"cell": {"a": 6.068, "c": 11.225}, "sites": [["Na", "2c", "1/3", "2/3", 0.25], ["Tl", "2b", 0, 0, 0], ["Pu", "2d", "2/3", "1/3", 0.25], ["F", "12i", 0.0173, 0.3801, 0.6476]], "relaxed_in": "r²SCAN+U (U = 1 eV on Pu)", "starting_structure": "a calculated one from the Alexandria database"}, "values": {"mean_charges_e": {"Na": 0.91, "Tl": 0.92, "Pu": 2.73, "F": -0.76}, "mean_basin_volumes_Å3": {"Na": 8.3, "Tl": 32.8, "Pu": 16.7, "F": 18.6}}, "ground_state": {"method": "r²SCAN+U", "program": "our DFT code", "energy_above_hull_meV_per_atom": 86, "magnetic_order": "ferromagnetic", "kind_of_order_is_decided_in_this_method": false}, "notes_on_the_results": {"notes": ["The basins leave out 5% of the cell, where the density is under 0.001 electrons per bohr³.", "The remaining notes are on the crystal's structure and ground state.", "The ground state's moments on plutonium are the spins alone, without the orbital moments that spin–orbit coupling brings. The real moments on plutonium, and their order, may be quite different, or they may vanish.", "The magnetic order is undecided, since the lowest states are too close to rank with confidence.", "The gap depends on the order: in r²SCAN+U and on the same k-points, another state, with opposed spins and no net moment, has a gap that is 0.06 eV wider.", "An order of the f orbitals strains the crystal by up to 1.8% and shifts atoms by up to 0.06 Å, which is averaged out in the structure that is given."]}, "run_times": {"this_property": ["Our DFT code, r²SCAN+U single point with Bader charges (18 atoms, 108 k-points, spin-polarised): 27 s on 16 vCPUs (AMD EPYC)."]}}